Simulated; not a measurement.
{"formula": "YCrF6", "space_group": "Fm-3m", "property": "dielectric response", "method": {"name": "r²SCAN+U (U = 1 eV on Cr) finite displacements for the vibrations and the Born charges, by forces and Berry phases, and HSE06 perturbation theory for the electronic permittivity, at 0 K, in its magnetic order and averaged over that order's domains", "program": "dft", "known_error": "In our tests of this method on magnetic insulators in which HSE06 gave a value, most of them with a U, the electronic permittivity was typically 5% from the measured one (12 crystals, whose mean errors reached 10%), and the static one typically 7% (15, many measured at room temperature, whose mean errors reached 21%)."}, "notes": ["Perturbation theory here doesn't take r²SCAN with spin, so the electronic permittivity is HSE06's, on the same structure.", "The indices and the reflectance, at normal incidence, hold well below the gap and above the vibrations, and the polarisability is by Clausius and Mossotti's relation.", "Tensors have x along a and y in the plane of a and b, and a Born tensor is that of the atom at its site's listed position, with a row for each direction of the field.", "The listed frequencies are harmonic, at Γ and transverse, with each degenerate set given once, and a negative one is imaginary. Stability away from Γ wasn't calculated.", "The remaining notes are on the crystal's structure and ground state.", "In our tests on five chlorides and bromides, the gap in r²SCAN with a U was up to 1.5 eV too narrow. We have tested no fluoride, whose gap may be several eV too narrow.", "r²SCAN+U can choose the wrong magnetic order, or give one to a crystal that really has none."], "caution": "Some of these results are doubtful; see the notes after them.", "values": {"static_permittivity": null, "electronic_permittivity": 2.03, "ionic_permittivity": null, "refractive_index": 1.43, "principal_refractive_indices": [1.426, 1.426, 1.426], "birefringence": 0.0, "reflectance_below_the_gap": 0.031, "electronic_polarisability_Å3_per_formula_unit": 8.29, "static_permittivity_tensor": null, "electronic_permittivity_tensor": [[2.03, 0, 0], [0, 2.03, 0], [0, 0, 2.03]], "born_charges_e": [{"site": "Y", "mean": 3.95}, {"site": "Cr", "mean": 3.35}, {"site": "F", "mean": -1.22, "tensor": [[-2.49, 0, 0], [0, -0.58, 0], [0, 0, -0.58]]}], "infrared_active_frequencies_cm-1": [201, 347, 520], "permittivity_that_each_adds": null, "other_optical_frequencies_cm-1": [-29, 172, 243, 512, 650], "highest_polar_longitudinal_frequency_cm-1": 670}, "structure": {"cell": {"a": 8.153}, "sites": [["Y", "4a", 0, 0, 0], ["Cr", "4b", 0.5, 0.5, 0.5], ["F", "24e", 0.266, 0, 0]], "relaxed_in": "r²SCAN+U (U = 1 eV on Cr)", "starting_structure": "a calculated one, made by putting other elements into a structure from the Materials Project or the Crystallography Open Database and relaxing it with the learned potential PET-OMat"}, "ground_state": {"method": "r²SCAN+U", "program": "dft", "energy_above_hull_meV_per_atom": 47, "magnetic_order": "antiferromagnetic"}, "notes_on_the_results": {"notes": ["The static permittivity is too unsure to count as a result. A vibration at Γ is imaginary, at 29i cm⁻¹, so in r²SCAN+U the crystal would distort, unless zero-point motion or heat holds it. The ions' response holds only at a minimum. Moving the atoms along the vibration at 29i cm⁻¹ would lower the space group to I4/m, R-3 or C2/m, or further, depending on how its components are combined. As calculated, the static permittivity would be 5.03.", "The lowest optical vibration's kinetic energy is 100% F, and the highest one's 100% F.", "The structure's symmetry forbids piezoelectricity.", "For comparison, the crystal was relaxed again and calculated wholly in PBEsol, with a U of 2.8 eV on Cr. Its volume there is 0.8% smaller. Its gap on the k-mesh is then 3.45 eV. That gives a mean electronic permittivity of 2.26 and a static one of 5.45, with the lowest vibration at 15i cm⁻¹. That relaxation, and any run in PBEsol with phonons or Berry phases, count in this record's times, but not in its values."]}, "run_times": {"this_property": ["r²SCAN+U finite-difference Γ-point phonons with their ground state (16 atoms, 36 k-points, spin-polarised): 2.1 min on 16 vCPUs (Intel Xeon).", "r²SCAN+U single point with Berry-phase polarisation, 10 runs (16 atoms, 48 k-points, spin-polarised): 28 to 52 s each on 4 vCPUs (Intel Xeon), summing to 7.0 min.", "r²SCAN+U single point with Berry-phase polarisation (16 atoms, 48 k-points, spin-polarised): 11 s on 16 vCPUs (Intel Xeon).", "HSE06 single point (16 atoms, 8 k-points, spin-polarised): 14 s on 16 vCPUs (Intel Xeon).", "HSE06 DFPT permittivity and Born charges with their ground state (16 atoms, 8 k-points, spin-polarised): 2.3 min on 16 vCPUs (Intel Xeon).", "PBEsol+U single point, 2 runs (16 atoms, spin-polarised): 15 s (36 k-points) and 28 s (150 k-points) on 4 vCPUs (Intel Xeon).", "PBEsol+U relaxation (16 atoms, 36 k-points, spin-polarised, 5 steps): 24 s on 4 vCPUs (Intel Xeon).", "PBEsol+U single point with band energies, 2 runs (16 atoms, 150 k-points, spin-polarised): 12 s (bands at 30 k-points) and 21 s (bands at 64 k-points) on 16 vCPUs (Intel Xeon).", "PBEsol+U single point with band energies (16 atoms, 150 k-points, bands at 18 k-points, spin-polarised): 38 s on 4 vCPUs (Intel Xeon).", "PBEsol+U DFPT Γ-point phonons, permittivity and Born charges with their ground state (16 atoms, 36 k-points, further k-points of its own for the field's response, spin-polarised): 73 s on 16 vCPUs (Intel Xeon).", "Together these used 2.3 vCPU-hours."]}}